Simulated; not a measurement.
{"formula": "Mg2Ti4O9", "space_group": "P-3c1", "property": "Bader charges", "method": {"name": "r²SCAN+U (U = 1.4 eV on Ti), with Bader's analysis of the density", "program": "our DFT code", "known_error": "In our tests on over 100 crystals, our DFT code's and VASP's mean charges of an element differed by 0.01 e in the median, and by about 0.3 e at most, in perchlorates, where our DFT code's match a calculation with all the electrons."}, "notes": ["Sites are numbered by element in the order of the structure's list, and are given only where an element's atoms differ by 0.05 e or more.", "A Bader charge is not an oxidation state: in a salt it's usually smaller, and in an alloy it also counts how the atoms share the space.", "Our own script averages the atoms' charges, and gives any maximum of the density on a bond between two like atoms of a non-metal or metalloid to those atoms.", "The remaining notes are on the crystal's structure and ground state.", "r²SCAN+U can choose the wrong magnetic order, or give one to a crystal that really has none.", "A U can give moments to a compound with one d electron that really has none, as it does the metal SrVO₃, and VO₂, whose ions really pair."], "structure": {"cell": {"a": 5.116, "c": 13.633}, "sites": [["Mg", "4c", 0, 0, 0.1476], ["Ti", "4d", "1/3", "2/3", 0.016], ["Ti", "4d", "1/3", "2/3", 0.3143], ["O", "6f", 0.3173, 0, 0.25], ["O", "12g", 0.0198, 0.3667, 0.9184]], "relaxed_in": "r²SCAN+U (U = 1.4 eV on Ti)", "starting_structure": "a calculated one from the Alexandria database"}, "values": {"mean_charges_e": {"Mg": 1.76, "Ti": 2.23, "O": -1.38}, "charges_of_unlike_sites_e": {"Ti1": 2.25, "Ti2": 2.2}, "mean_basin_volumes_Å3": {"Mg": 4.6, "Ti": 7.4, "O": 12.9}}, "ground_state": {"method": "r²SCAN+U", "program": "our DFT code", "energy_above_hull_meV_per_atom": 25, "magnetic_order": "ferromagnetic"}, "run_times": {"this_property": ["Our DFT code, r²SCAN+U single point with Bader charges (30 atoms, 144 k-points, spin-polarised): 30 s on 16 vCPUs (AMD EPYC)."]}}